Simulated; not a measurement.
{"formula": "Ag3SBr", "space_group": "Cmcm", "property": "relaxed structure and formation energy", "method": {"name": "r²SCAN", "program": "dft", "known_error": "On compounds other than oxides and halides in our tests, it missed measured formation enthalpies by 0.06 eV per atom and volumes by 1.6% on average. Its competing phases and elements may have used any of our builds. Put on one zero, their energies agreed within 0.13 meV per atom in nine of ten, but about one magnetic run in fifty ended in another state."}, "notes": ["The hull is built from a list of measured and predicted phases of these elements, in the same method. Most of those were relaxed by a learned potential and then loosely by DFT, which in a few left the potential's cell as it was.", "In our tests the cohesive energies of 22 transition metals missed by 0.4 eV per atom on average, and a compound carries its elements' errors in proportion.", "A label such as Ag1 counts that element's sites, in the structure's order.", "The formation energy is relative to fcc Ag, orthorhombic S₈ and solid Br₂.", "r²SCAN puts Cu's and Ag's filled d levels too high, so such a compound's gap is typically 0.6 to 1.1 eV too narrow, and can close."], "caution": "Some of these results are doubtful; see the notes after them.", "values": {"formation_energy_eV_per_atom": -0.225, "energy_above_hull_meV_per_atom": 33, "cohesive_energy_eV_per_atom": 2.8, "band_gap_eV": 0.75, "gap_is_direct": true, "least_direct_gap_eV": 0.75, "density_g_per_cm3": 6.42, "volume_Å3_per_atom": 22.54, "magnetic_order": "none", "dimensions_of_bonding": 3, "is_polar": false, "nearest_neighbours_Å": {"Ag–S": 2.48, "Ag–Br": 2.84}, "neighbours": {"Ag1": "2 S at 2.51 Å (145° apart) and 2 Br at 2.95 Å [AgS₂Br₂, with angles of 98, 101, 112 and 145°]", "Ag2": "2 S at 2.49 Å (150° apart), 3 Br (1 at 2.84, 1 at 3.48 and 1 at 3.52 Å) and 4 Ag (2 at 3.30 and 2 at 3.42 Å) [1 more Br at 3.99 Å]", "Ag3": "2 S at 2.48 Å (160° apart), 3 Br (1 at 2.92, 1 at 3.36 and 1 at 3.46 Å) and 4 Ag (2 at 3.37 and 2 at 3.42 Å) [1 more Br at 3.87 Å]", "S": "6 Ag (2 at 2.48, 2 at 2.49 and 2 at 2.51 Å)", "Br1": "6 Ag (2 at 2.84, 2 at 2.92 and 2 at 3.48 Å)", "Br2": "10 Ag (4 at 2.95 and 6 at 3.36 to 3.52 Å)"}, "lowest_mixture_of_other_formulas": [{"formula": "Ag2S", "space_group": "Cmcm", "share_of_atoms": 0.6, "formation_energy_eV_per_atom": -0.125, "structure_is_from": "the Materials Project"}, {"formula": "AgBr", "space_group": "Fm-3m", "share_of_atoms": 0.4, "formation_energy_eV_per_atom": -0.456, "structure_is_from": "the Materials Project"}], "energy_above_that_mixture_meV_per_atom": 33}, "measured": ["Measured on Ag3SBr (cubic anti-perovskite, Pm-3m): band gap 0.97 eV (film, photothermal deflection spectroscopy)."], "structure": {"cell": {"a": 9.629, "b": 9.574, "c": 9.78}, "sites": [["Ag", "8e", 0.1718, 0, 0], ["Ag", "8f", 0, 0.2945, -0.048], ["Ag", "8g", 0.2201, 0.2828, 0.25], ["S", "8d", 0.25, 0.25, 0], ["Br", "4c", 0, 0.4925, 0.25], ["Br", "4c", 0, 1.0099, 0.25]], "relaxed_in": "r²SCAN", "before_relaxation": {"source": "a calculated one from the Materials Project", "space_group": "Cmcm", "cell": {"a": 9.979, "b": 9.798, "c": 9.917}, "sites": [["Ag", "8e", 0.2082, 0, 0], ["Ag", "8f", 0, 0.2426, 0.0207], ["Ag", "8g", 0.211, 0.2639, 0.25], ["S", "8d", 0.25, 0.25, 0], ["Br", "4c", 0, 0.4672, 0.25], ["Br", "4c", 0, 0.9959, 0.25]]}}, "notes_on_the_results": {"notes": ["DFT reaches this structure both by itself and after a learned potential has taken the relaxation's first steps. No distortion of lower symmetry was looked for, except any that an order of spins or orbitals brings, so the crystal may be unstable against one.", "The crystal's relaxation moved far from the starting structure.", "Through its 2 S and 2 Br, Ag1 shares edges with 7 Ag, and corners with 14 Ag (Ag–S/Br–Ag 97 to 180°). Through its 2 S and 3 Br, Ag2 shares edges with 8 Ag, and corners with 13 Ag (Ag–S/Br–Ag 97 to 180°). Through its 2 S and 3 Br, Ag3 shares edges with 9 Ag, and corners with 15 Ag (Ag–Br/S–Ag 90 to 180°).", "Another structure of this formula, one from the Materials Project in space group Fmm2, lies 17 meV per atom below the crystal. That structure has a formation energy of −0.242 eV per atom and 22.4 Å³ per atom, and is listed with 10 atoms in its primitive cell. On its own mesh of k-points, that structure's gap is 0.8 eV in r²SCAN (a full calculation, which looks between those k-points, may find it up to 1 eV narrower, or closed).", "No moments survive from a start with parallel spins.", "The band gap is direct, at Γ. The valence bands are as high at the zone-boundary point k = (1, 0, 0), to within 0.01 eV. Here k is in the reciprocal axes of the conventional cell."]}, "run_times": {"relaxation_and_ground_state": ["r²SCAN single point, 2 runs (20 atoms, 32 k-points, spin-polarised): 40 to 42 s each on 4 vCPUs (Intel Xeon).", "r²SCAN single point, 3 runs (20 atoms): from 12 s (128 k-points) to 12 s (108 k-points) on 16 vCPUs (AMD EPYC), summing to 36 s.", "r²SCAN relaxation, 2 runs (20 atoms): 13 s (36 k-points, 6 steps) and 18 s (32 k-points, 9 steps) on 16 vCPUs (AMD EPYC).", "r²SCAN single point with band energies, 2 runs (20 atoms, 72 k-points): 15 s (bands at 55 k-points) and 16 s (bands at 8 k-points) on 16 vCPUs.", "Together these used 32 vCPU-minutes."]}}